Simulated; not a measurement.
{"formula": "K2HgO2", "space_group": "I4/mmm", "property": "Seebeck coefficient against doping and temperature", "of": {"carriers": "electrons"}, "method": {"name": "Boltzmann equation at a constant relaxation time, on r²SCAN's bands with spin–orbit coupling", "program": "The DFT code and BoltzTraP2 26.3.1", "known_error": "In our only tests with gaps over 1 eV in r²SCAN, on three oxides and TiCoSb, whose gaps reach 2.2 eV, it fell short of all 14 measured coefficients, typically by a third."}, "notes": ["BoltzTraP2 interpolated the bands from 184 k-points that symmetry leaves distinct, and misses further points near the edges by about 1 meV.", "Each mass is that of one parabolic band with as many electrons and the same conductivity or Seebeck coefficient.", "While one sign of carrier conducts, the coefficient depends on how the relaxation time changes with energy, and not on its length. The second set of values has scattering in proportion to the density of states, which in doped crystals missed measurements by more, nearly always falling short, and sometimes had the wrong sign.", "The highest power factor is sought among the dopings of 10¹⁷ to 10²¹ per cm³ that give the coefficient the carriers' own sign, and leave the Fermi level within 0.5 eV of the gap.", "Doping only moves the Fermi level in the static crystal's bands, which is crude at 10²¹ per cm³. Phonon drag and polarons are left out, and whether the crystal can be so doped or so heated isn't calculated.", "The remaining notes are on the crystal's structure and ground state.", "The gap in r²SCAN is typically 20 to 30% too narrow, by our tests."], "caution": "Some of these results are doubtful; see the notes after them.", "structure": {"cell": {"a": 3.899, "c": 13.957}, "sites": [["K", "4e", 0, 0, 0.3301], ["Hg", "2a", 0, 0, 0], ["O", "4e", 0, 0, 0.141]], "relaxed_in": "r²SCAN", "starting_structure": "a measured one from the Crystallography Open Database"}, "values": {"net_doping_per_cm3": [1e+18, 1e+19, 1e+20, 1e+21], "seebeck_coefficient_microvolt_per_K": {"300 K": [-636, -438, -241, -62], "600 K": [-698, -500, -302, -110], "900 K": [-735, -537, -338, -145]}, "seebeck_coefficient_with_scattering_by_density_of_states_microvolt_per_K": {"300 K": [-621, -423, -230, -57], "600 K": [-686, -488, -290, -96], "900 K": [-717, -518, -320, -121]}, "seebeck_coefficient_by_axis_microvolt_per_K": {"a": {"300 K": [-637, -439, -241, -62], "600 K": [-697, -499, -301, -108], "900 K": [-732, -533, -335, -139]}, "c": {"300 K": [-610, -412, -220, -77], "600 K": [-728, -531, -338, -194], "900 K": [-849, -651, -457, -286]}}, "conductivity_over_relaxation_time_1e18_per_ohm_m_s": {"300 K": [0.028, 0.28, 2.8, 26], "600 K": [0.027, 0.27, 2.7, 25], "900 K": [0.025, 0.25, 2.5, 24]}, "conductivity_over_relaxation_time_by_axis_1e18_per_ohm_m_s": {"a": {"300 K": [0.041, 0.41, 4.1, 39], "600 K": [0.039, 0.39, 3.9, 37], "900 K": [0.037, 0.37, 3.7, 34]}, "c": {"300 K": [0.0019, 0.019, 0.17, 1.5], "600 K": [0.0017, 0.017, 0.17, 1.9], "900 K": [0.0023, 0.023, 0.23, 3.0]}}, "fermi_level_above_the_conduction_band_bottom_eV": {"300 K": [-0.13, -0.07, -0.01, 0.12], "600 K": [-0.31, -0.19, -0.07, 0.11], "900 K": [-0.5, -0.32, -0.14, 0.09]}, "conductivity_mass_in_electron_masses": {"300 K": [1.0, 1.0, 1.0, 1.1], "600 K": [1.1, 1.1, 1.1, 1.1], "900 K": [1.1, 1.1, 1.1, 1.2]}, "seebeck_mass_in_electron_masses": {"300 K": [3.0, 3.0, 2.9, 2.1], "600 K": [2.4, 2.4, 2.4, 2.0], "900 K": [2.2, 2.2, 2.1, 1.9]}, "highest_power_factor_over_relaxation_time_1e10_W_per_m_K2_s": {"300 K": 18, "600 K": 35, "900 K": 52}, "doping_at_that_power_factor_per_cm3": {"300 K": 2e+20, "600 K": 5e+20, "900 K": 7e+20}, "seebeck_coefficient_at_that_power_factor_microvolt_per_K": {"300 K": -167, "600 K": -171, "900 K": -170}, "gap_of_these_bands_eV": 2.4}, "ground_state": {"method": "r²SCAN", "program": "dft", "energy_above_hull_meV_per_atom": 0, "magnetic_order": "none"}, "notes_on_the_results": {"notes": ["The bands have a gap of 2.40 eV, against a gap of 2.49 eV without spin–orbit coupling.", "Within 0.3 eV of their bottom, the conduction bands have minima at a point near k = (0.49, 0, 0.01) (4 valleys) and at Γ (one valley, 0.27 eV higher). Here k is in the reciprocal axes of the conventional cell. Valleys with a barrier of under 15 meV between them count as one.", "The values without an axis are for grains of all orientations side by side. It can conduct under 5% as well along c as it does at best, so the coefficient there is of little use."]}, "run_times": {"this_property": ["r²SCAN+SOC single point with band energies, 2 runs (5 atoms, 100 k-points): 12 s (bands at 55 k-points) and 13 s (bands at 48 k-points) on 4 vCPUs (AMD EPYC).", "r²SCAN+SOC single point with band energies (5 atoms, 100 k-points, bands at 121 k-points): 10 s on 16 vCPUs (AMD EPYC).", "BoltzTraP2, band interpolation and Boltzmann transport (5 atoms, 5 bands, 184 irreducible k-points): 5 s on 4 vCPUs (Intel Xeon).", "BoltzTraP2, band interpolation and search for valleys (5 atoms, 5 bands, 184 irreducible k-points): 3 s on 4 vCPUs (Intel Xeon).", "Together these used 4.9 vCPU-minutes."]}}